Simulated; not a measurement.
{"material": "amorphous Al₆₆La₃₄ oxide", "nominal_atomic_percent": {"Al": 26.4, "La": 13.6, "O": 60.0}, "how_its_cells_were_made": "The learned potential PET-MAD-S 1.6 cooled 6 melts of about 100 atoms (starting temperature 3300 to 3900 K) at 73 to 86 K/ps, with its pressure corrected to DFT's, to 45% of their starting temperature, and then to 300 K in a few ps. VASP, in r²SCAN+rVV10 without spin, then relaxed each glass's atoms and volume at 0 K. Springs kept the hot anions from pairing. So fast a quench leaves more disorder than a real glass has, and the composition may really crystallise or unmix.", "cells": 6, "density": {"method": "The volume that VASP's r²SCAN+rVV10 gave after the learned potential's quench.", "known_error": "It was 4% from the measured density (root mean square) in 45 oxide glasses and dense films.", "g_per_cm3": 4.56}, "thermal_conductivity": {"method": "Calculated by the harmonic theory of Allen and Feldman, in r²SCAN+rVV10 without spin, by our plane-wave PAW DFT code. That relaxed each cell's atoms again at its volume, to 0.003 eV/Å, and found its force constants by perturbation theory, at 500 eV and Γ. They were interpolated to 4×4×4 wavevectors, with the long-ranged forces of the Born charges. A mode's diffusivity sums its couplings to the others by the heat flux, and we gave that sum's delta function a Gaussian's standard deviation of 1.2 to 1.3 meV, which is four spacings of the lower half of the modes. The modes have Bose–Einstein statistics, and the structure is frozen at every temperature. Anharmonicity, the long free paths of sound waves, any electrons' heat and a film's interfaces are left out.", "known_error": "It usually reads low, and it failed its check on films. For about 55 bulk oxide glasses at room temperature, it gave a median 0.8 of the measured value, and 0.65 to 1.1 for eight in ten. About a quarter of those were measured as diffusivities, which we multiplied by our own heat capacities. For 19 oxide and nitride films the median was 0.8 too, but that range was 0.5 to 1.6, and it predicted the changes between one laboratory's films no better than assuming none. In–Zn and In–Ga–Zn oxides read 0.45 to 0.75, and no oxide of Hf or Zr could be checked. Other temperatures are nearly unchecked, and the cold values can be much lower still, as Si₃N₄'s was at 100 K.", "numerical_tests": "In tests on three to fourteen oxide cells each, other k-points, a higher cutoff or HSE06 moved the value at 300 K by under 2%. Twice the atoms moved Al₂O₃'s by 2%, and SiO₂'s by −1 ± 8%. VASP's force constants, with our own sum, agreed within 3% in two cells.", "at_300_k_w_per_m_k": 0.908, "its_standard_error_over_the_cells": 0.01, "by_cell_at_300_k_w_per_m_k": {"1": 0.907, "2": 0.889, "3": 0.933, "4": 0.896, "5": 0.867, "6": 0.956}, "thermal_diffusivity_at_300_k_mm2_per_s": 0.401, "by_temperature_w_per_m_k": {"100 K": 0.41, "150 K": 0.597, "200 K": 0.736, "250 K": 0.836, "300 K": 0.908, "400 K": 1.0, "500 K": 1.05, "600 K": 1.08}}, "minimum_thermal_conductivity": {"method": "Cahill and Pohl's formula, for comparison, with the speeds of sound from Voigt's averages of VASP's r²SCAN+rVV10 elastic constants. For those a learned potential proposed how the ions follow a strain.", "known_error": "For about 75 oxides and nitrides, the value at 300 K was a median 1.0 times the measured one, and 0.7 to 1.6 for eight in ten. Such cells' Young's moduli average about a fifth under the measured ones, so the speeds are probably a tenth low.", "longitudinal_and_transverse_speeds_km_per_s": [5.81, 3.06], "at_300_k_w_per_m_k": 1.0, "at_high_temperature_w_per_m_k": 1.2}, "thermodynamics": {"method": "Our harmonic sums over the same r²SCAN+rVV10 modes of our DFT code, at constant volume.", "known_error": "They weren't checked against measurements. They leave out anharmonicity, expansion, the glass transition and the configurational entropy.", "heat_capacity_j_per_g_k": {"100 K": 0.192, "150 K": 0.295, "200 K": 0.38, "250 K": 0.446, "300 K": 0.497, "400 K": 0.565, "500 K": 0.606, "600 K": 0.631}, "vibrational_entropy_at_300_k_j_per_k_and_mole_of_atoms": 17.9, "zero_point_energy_mev_per_atom": 77.0}, "vibrations": {"method": "Our sums over the same harmonic r²SCAN+rVV10 modes and Allen–Feldman diffusivities of our DFT code, with the cells pooled. A participation ratio is 1 where all atoms share a mode's energy equally.", "known_error": "They weren't checked against measurements. In four cells of various glasses, VASP's wavenumbers agreed within about 5 cm⁻¹ (root mean square). So small a cell describes the lowest band poorly, and overstates a localised mode's participation ratio.", "columns": ["per cent of the modes", "their mean diffusivity in mm²/s", "per cent of the conductivity at 300 K", "their mean participation ratio at Γ", "per cent of the infrared intensity at Γ, by the Born charges of every cell"], "by_wavenumber_per_cm": {"0 to 50": [1.4, 0.909, 4.6, 0.09, 0.3], "50 to 100": [6.6, 0.515, 11.8, 0.16, 1.2], "100 to 150": [7.9, 0.439, 11.8, 0.25, 3.3], "150 to 200": [7.8, 0.414, 10.6, 0.4, 4.9], "200 to 250": [7.7, 0.415, 10.1, 0.46, 5.1], "250 to 300": [7.6, 0.426, 9.9, 0.45, 4.9], "300 to 350": [7.6, 0.431, 9.4, 0.44, 6.3], "350 to 400": [6.9, 0.442, 8.2, 0.44, 6.3], "400 to 450": [6.3, 0.407, 6.4, 0.42, 6.3], "450 to 500": [5.2, 0.358, 4.4, 0.4, 5.7], "500 to 550": [4.7, 0.294, 2.9, 0.33, 5.2], "550 to 600": [4.5, 0.267, 2.3, 0.31, 5.8], "600 to 650": [4.6, 0.261, 2.1, 0.28, 8.7], "650 to 700": [4.3, 0.229, 1.5, 0.27, 7.4], "700 to 750": [4.5, 0.203, 1.3, 0.21, 9.1], "750 to 800": [4.5, 0.217, 1.2, 0.2, 7.2], "800 to 850": [3.3, 0.202, 0.7, 0.16, 5.4], "850 to 900": [2.8, 0.173, 0.5, 0.11, 3.9], "900 to 950": [1.6, 0.16, 0.2, 0.08, 2.7], "950 to 1000": [0.3, 0.08, 0.0, 0.02, 0.3]}}, "dielectric_response": {"method": "Perturbation theory in r²SCAN+rVV10 by our DFT code, on a shifted 2×2×2 mesh, with the ions' part from the harmonic modes at Γ. One soft mode can dominate that part in a cell, so these are medians over every cell.", "known_error": "These weren't themselves checked against measurements. In 356 oxide cells both constants were a median 2% above those of a method in VASP, whose static constant erred by about 25% against measured oxides. That one was 1.6 to 1.8 times too high for five of nine films with much La or Zr, and only 0.4 to 0.6 of the four highest measured constants, those of Nb₂O₅, SrTa₂O₆, LaLuO₃ and a bismuth borate.", "electronic_dielectric_constant": 3.39, "static_dielectric_constant": 15.9, "mean_born_charges_e": {"Al": 2.72, "La": 3.97, "O": -2.1}}, "run_times": ["r²SCAN+rVV10 relaxation, perturbation theory with a field and Allen–Feldman sums in our DFT code, 6 runs (100 atoms): 385 to 658 s each on 16 vCPUs (AMD EPYC)."]}